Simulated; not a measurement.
{"material": "amorphous Si₂N₂O", "defect": "Ti in place of Si", "method": "These results are calculated by density functional theory, in the hybrid HSE06 unless a key names another functional. The film is modelled by 6 periodic cells, with no surface, which were chosen from 32 for a low energy, a wide gap and few dangling bonds. First the learned potential PET-MAD-S 1.6 quenched 1 from the melt at about 60 K/ps, with springs to keep hot anions from pairing; learned NEP potentials quenched 5 from the melt at about 4 K/ps and a chosen density, with springs against gas molecules, and the learned PET-MAD-S 1.6 annealed those. r²SCAN then aged each by keeping whichever of over 100 local disturbances lowered it, and r²SCAN+rVV10 relaxed it to zero stress. Plain r²SCAN then relaxed its atoms once more. Each site is a random Si atom of a cell. The film only relaxes about the defect, and isn't melted or annealed with it, so an impurity that was there during growth may be bonded otherwise. Our plane-wave PAW DFT code relaxed each charge at fixed volume and spin, first in r²SCAN (500 eV) from distorted starts and from the neighbouring charges' structures, and then in HSE06 (450 eV) from the best of those, at the k-point (¼, ¼, ¼), with Γ too for the band edges. Spin–orbit coupling and zero-point motion are left out. Charged cells have Kumagai and Oba's correction, and vertical levels that of Gake et al., both in our own code, with the film's dielectric constants from perturbation theory in r²SCAN, at Γ in one to three of its cells.", "known_error": "In our tests, mostly on vacancies, H and main-group guests in oxides and nitrides, a site's thermodynamic level in HSE06 moved by 0.05 eV in VASP at the same structures (root mean square), by 0.2 in a cell four times as large, and by 0.2 with 60% more starts, which moved a mean of six sites by 0.1. Most hardly moved, and a few by 1 eV or more. Those starts moved HSE06's vertical levels by 0.4 eV, and formation energies in both HSE06 and r²SCAN by 0.2, apart from two sites in Si₃N₄. Where we compared them, HSE06's gaps of such cells lay from about 1.5 eV under measured ones (SiO₂ and AlN) to about 1 over (Nb₂O₅), so whether a level near an edge is in a real film's gap isn't settled.", "check_against_measurements": "We found no measured level of an identified defect in an amorphous nitride. In HSE06, eleven vertical levels in amorphous oxides were 0.9 eV from measured absorption, photoemission and detrapping energies (root mean square), which misses our bar of 0.6, though an absorption also has the attraction that these leave out. The error in a change was 1.2 eV, against 2.1 for predicting none. HSE06's thermodynamic levels in two silicate glasses failed against redox potentials in melts: under 80% of pairs were in order, and changes were worse than predicting none. A melt compensates each charge and these cells don't, and the errors follow the defect's charge, by about 1 eV for each unit.", "warnings": [], "definitions": "A level is the Fermi level at which two relaxed charges are equal in energy, whatever barrier lies between them. A vertical level keeps the atoms of its first charge, and has no attraction between electron and hole. Each method's edges are its own highest filled and lowest empty levels of the same cell with nothing added. They can be tail states, and they and the film's own traps can lie on the miscoordinated atoms that a fast quench leaves. U is the level at which a charge gains an electron less that at which it loses one. It is given only at sites where every carrier is on or beside the defect, and the spin on the Ti changes in both steps with no bond between anions made or broken, so its mean needn't be the difference of the mean levels. A carrier counts as spread if under about half of it lies in a sphere of 15 atoms' volume. So small a cell can't hold a shallow, hydrogen-like state. A state with no unpaired electron is spin-restricted. Each method has its own state of each charge, which is the lowest that it found, except that one with a spread carrier has to be 0.7 eV lower to count, and one with a carrier trapped elsewhere 0.5 eV. Charges that weren't tried can be lower, as the film itself can trap further carriers. A bond is any contact within 0.45 Å of the covalent radii's sum that no third atom bridges at over 80°. Formation energies have the Fermi level at the method's own valence edge, and exchange atoms with ω-Ti and Si. They leave out what the glass itself gained, where undoing the defect shows a gain. If the Ti held all the change, its formal valence would be the charge plus 4. An atom's spin or share is that in its Voronoi cell.", "charges_tried": ["+1", "0", "−1", "−2"], "site": "3 of 6", "place_angstrom": [6.36, 10.09, 7.05], "bonds_of_the_Si_that_was_there_in_r2scan": "O at 1.59, N at 1.71, N at 1.71, N at 1.83 Å", "the_host_cells_atoms_by_number_of_bonds_in_r2scan": {"N": {"2": 1, "3": 42, "4": 1}, "O": {"2": 22}, "Si": {"4": 44}}, "structure_before_relaxing_made_from_the_r2scan_host": {"lattice_angstrom": [[10.882, 0.043, 0.028], [0.043, 10.531, -0.112], [0.028, -0.112, 10.928]], "positions_angstrom": {"N1": [3.54, 1.75, 7.59], "N2": [4.37, 1.35, 4.31], "N3": [6.91, 5.54, 5.62], "N4": [8.77, 7.48, 9.7], "N5": [7.25, 0.51, 3.97], "N6": [9.35, 7.92, 1.51], "N7": [2.83, 6.59, 3.69], "N8": [6.58, 8.0, 3.61], "N9": [4.87, 3.47, 5.88], "N10": [1.33, 0.74, 10.61], "N11": [2.66, 8.43, 6.0], "N12": [3.5, 10.51, 1.54], "N13": [9.22, 5.3, 0.28], "N14": [0.47, 10.29, 5.78], "N15": [8.69, 10.05, 10.65], "N16": [6.85, 6.48, 1.31], "N17": [10.92, 7.11, 3.71], "N18": [3.89, 5.09, 1.37], "N19": [2.04, 6.16, 10.32], "N20": [1.95, 9.88, 8.11], "N21": [6.34, 1.31, 6.62], "N22": [5.47, 5.63, 9.98], "N23": [1.88, 7.98, 1.6], "N24": [10.77, 5.55, 8.6], "N25": [2.93, 4.0, 3.85], "N26": [4.69, 7.68, 1.34], "N27": [8.09, 1.67, 8.77], "N28": [4.8, 7.43, 5.56], "N29": [6.72, 2.89, 4.08], "N30": [7.58, 9.65, 8.17], "N31": [2.05, 2.85, 5.73], "N32": [10.25, -0.04, 8.55], "N33": [5.35, 5.42, 3.75], "N34": [8.02, 5.11, 8.52], "N35": [9.54, 5.86, 6.01], "N36": [0.86, 2.49, 1.92], "N37": [0.3, 8.65, 10.29], "N38": [3.69, 9.12, 3.49], "N39": [1.55, 3.73, 10.6], "N40": [7.3, 3.44, 10.73], "N41": [10.88, 4.27, 4.09], "N42": [4.73, 9.72, 7.41], "N43": [5.84, 3.13, 8.7], "N44": [8.96, 3.05, 2.29], "O45": [6.29, 0.71, 10.39], "O46": [0.34, 7.77, 7.07], "O47": [1.95, 0.72, 3.89], "O48": [6.03, 8.27, 9.91], "O49": [2.86, 8.91, 10.51], "O50": [10.34, 1.63, 4.09], "O51": [3.95, 7.26, 8.25], "O52": [1.28, 5.48, 6.0], "O53": [9.19, 1.22, 6.46], "O54": [0.64, 2.01, 7.7], "O55": [7.22, 1.41, 1.57], "O56": [8.78, 5.78, 3.1], "O57": [8.95, 8.87, 4.18], "O58": [8.04, 3.49, 6.53], "O59": [10.03, 2.57, 10.71], "O60": [1.28, 5.42, 1.89], "O61": [6.84, 9.31, 5.75], "O62": [6.55, 7.17, 7.9], "O63": [6.74, 9.43, 1.44], "O64": [3.84, 0.51, 9.84], "O65": [0.08, 9.72, 2.98], "O66": [2.2, 4.15, 8.12], "Si67": [9.97, 5.73, 4.25], "Si68": [1.35, 4.88, 9.32], "Si69": [1.69, 7.78, 10.83], "Si70": [1.44, 6.79, 2.74], "Si71": [4.1, 8.18, 6.9], "Si72": [7.39, 8.16, 8.93], "Si73": [6.05, 1.45, 4.75], "Si74": [6.26, 7.97, 1.94], "Si75": [8.14, 5.13, 6.73], "Si76": [8.88, 3.58, 0.58], "Si77": [2.27, 5.05, 0.65], "Si78": [10.57, 2.9, 3.01], "Si79": [2.83, 0.15, 0.1], "Si80": [5.19, 6.1, 0.76], "Si81": [2.08, 2.7, 7.38], "Si82": [3.43, 8.73, 1.81], "Si83": [6.05, 4.27, 4.82], "Si84": [6.04, 6.73, 4.68], "Si85": [7.97, 2.02, 7.12], "Si86": [0.76, 10.09, 9.39], "Si87": [3.78, 5.25, 3.12], "Si88": [1.28, 9.05, 6.69], "Si89": [0.08, 6.16, 6.92], "Si90": [3.43, 7.88, 4.6], "Si91": [3.47, 0.17, 8.29], "Si92": [5.33, 7.04, 9.05], "Si93": [7.73, 2.02, 2.98], "Si94": [10.62, 0.82, 7.11], "Si95": [6.78, 2.12, 9.77], "Si96": [1.5, 4.24, 4.89], "Si97": [6.67, 4.49, 9.46], "Si98": [7.17, 0.12, 0.64], "Si99": [3.39, 0.25, 3.37], "Si100": [0.43, 0.3, 4.22], "Si101": [3.54, 2.79, 4.89], "Si102": [10.03, 8.44, 3.06], "Si103": [8.55, 6.32, 1.54], "Si104": [0.7, 2.42, 0.31], "Si105": [5.05, 2.54, 7.3], "Si106": [9.27, 5.8, 9.52], "Si107": [8.68, 0.1, 9.11], "Si108": [9.56, 8.53, 10.86], "Si109": [7.42, 9.37, 4.25], "Ti110": [6.36, 10.09, 7.05]}}, "gap_in_hse06_ev": 4.23, "gap_in_r2scan_ev": 3.28, "levels": [{"charges": "+1/0", "above_valence_edge_in_hse06_ev": 0.34, "below_conduction_edge_in_hse06_ev": 3.9, "above_valence_edge_in_r2scan_ev": -0.35, "notes_on_hse06": ["Here a carrier lies mainly on the film's atoms beyond the defect's first neighbours at charge +1, in a trap that the film has anyway or that the defect made."]}, {"charges": "0/−1", "above_valence_edge_in_hse06_ev": 2.14, "below_conduction_edge_in_hse06_ev": 2.09, "above_valence_edge_in_r2scan_ev": 1.8}, {"charges": "−1/−2", "above_valence_edge_in_hse06_ev": 2.59, "below_conduction_edge_in_hse06_ev": 1.64, "above_valence_edge_in_r2scan_ev": 1.89, "notes_on_hse06": ["Here a carrier lies mainly on the film's atoms beyond the defect's first neighbours at charge −2, in a trap that the film has anyway or that the defect made."]}], "vertical_levels": [{"from_charge": "0", "to_charge": "−1", "above_valence_edge_in_hse06_ev": 3.15, "below_conduction_edge_in_hse06_ev": 1.08}, {"from_charge": "−1", "to_charge": "0", "above_valence_edge_in_hse06_ev": 1.19, "below_conduction_edge_in_hse06_ev": 3.04}], "states_in_hse06": [{"charge": "+1", "unpaired_electrons": 1, "carriers": "some trapped elsewhere in the film", "lowest_of_the_charges_tried_at_fermi_levels": "below 0.34 eV", "formation_energy_in_r2scan_ev": 0.08, "correction_included_in_hse06_ev": 0.37, "bonds_of_the_added_Ti": "O at 1.73, N at 1.87, N at 1.88, N at 2.03, N at 2.59 Å", "atoms_with_most_spin": [{"atom": "N36", "spin": 0.84, "from_the_added_atom_angstrom": 8.1, "bonds": "Si at 1.72, Si at 1.72 Å"}], "other_minima": [{"uncorrected_energy_over_this_in_hse06_ev": 0.21, "unpaired_electrons": 1}], "unpaired_electrons_tried_in_either_method": [1], "starts": {"HSE06": 3, "r²SCAN": 17}, "largest_force_ev_per_angstrom": 0.019, "relaxed_positions_of_atoms_that_moved_over_0.15_angstrom": {"N4": [8.81, 7.35, 9.79], "N21": [6.32, 1.47, 6.46], "N27": [7.86, 1.39, 8.6], "N30": [7.86, 9.35, 8.16], "N40": [7.33, 3.31, 10.64], "Si72": [7.46, 7.97, 8.96], "Ti110": [6.47, 10.17, 7.22]}}, {"charge": "0", "unpaired_electrons": 0, "lowest_of_the_charges_tried_at_fermi_levels": "above 0.34 eV and below 2.14 eV", "formation_energy_in_r2scan_ev": -0.27, "bonds_of_the_added_Ti": "O at 1.86, N at 1.92, N at 1.92, N at 2.08, N at 2.16 Å", "unpaired_electrons_tried_in_either_method": [0, 2], "starts": {"HSE06": 1, "r²SCAN": 15}, "largest_force_ev_per_angstrom": 0.017, "relaxed_positions_of_atoms_that_moved_over_0.15_angstrom": {"N5": [6.65, -0.14, 4.83], "N8": [6.57, 7.75, 3.61], "N21": [6.28, 1.44, 6.7], "N29": [6.81, 2.73, 4.17], "N33": [5.34, 5.27, 3.8], "N44": [9.03, 3.3, 2.19], "O45": [6.42, 0.91, 10.88], "O55": [7.63, 1.03, 2.2], "O57": [8.93, 8.99, 3.96], "O61": [7.32, 8.35, 5.94], "Si73": [5.96, 1.34, 4.9], "Si76": [8.97, 3.69, 0.47], "Si93": [7.87, 2.4, 2.92], "Si98": [7.34, 0.09, 0.89], "Si109": [7.42, 8.94, 4.44], "Ti110": [6.47, 9.81, 6.7]}}, {"charge": "−1", "unpaired_electrons": 1, "carriers": "on or beside the defect", "lowest_of_the_charges_tried_at_fermi_levels": "above 2.14 eV and below 2.59 eV", "formation_energy_in_r2scan_ev": 1.53, "correction_included_in_hse06_ev": 0.21, "bonds_of_the_added_Ti": "N at 1.97, N at 1.98, O at 2.08, N at 2.10, N at 2.21 Å", "atoms_with_most_spin": [{"atom": "Ti110", "spin": 0.89}], "other_minima": [{"uncorrected_energy_over_this_in_hse06_ev": 0.08, "unpaired_electrons": 1, "carriers": "some trapped elsewhere in the film"}], "unpaired_electrons_tried_in_either_method": [1], "starts": {"HSE06": 2, "r²SCAN": 11}, "largest_force_ev_per_angstrom": 0.036, "relaxed_positions_of_atoms_that_moved_over_0.15_angstrom": {"N3": [6.92, 5.41, 5.71], "N5": [6.7, -0.13, 4.77], "N8": [6.53, 7.78, 3.53], "N21": [6.26, 1.48, 6.65], "N29": [6.78, 2.75, 4.15], "N30": [7.7, 9.52, 8.16], "N44": [9.02, 3.29, 2.19], "O45": [6.38, 0.89, 10.84], "O55": [7.59, 1.05, 2.15], "O57": [8.94, 8.98, 3.97], "O58": [8.2, 3.43, 6.63], "O61": [7.22, 8.1, 5.76], "Si73": [5.97, 1.33, 4.88], "Si76": [8.96, 3.67, 0.47], "Si84": [6.16, 6.78, 4.91], "Si93": [7.81, 2.42, 2.9], "Si98": [7.33, 0.09, 0.85], "Si109": [7.41, 8.93, 4.36], "Ti110": [6.45, 9.81, 6.66]}}, {"charge": "−2", "unpaired_electrons": 2, "carriers": "some trapped elsewhere in the film", "lowest_of_the_charges_tried_at_fermi_levels": "above 2.59 eV", "formation_energy_in_r2scan_ev": 3.42, "correction_included_in_hse06_ev": 0.84, "bonds_of_the_added_Ti": "N at 1.98, N at 1.98, N at 2.08, O at 2.09, N at 2.21 Å", "atoms_with_most_spin": [{"atom": "Ti110", "spin": 0.89}, {"atom": "Si93", "spin": 0.64, "from_the_added_atom_angstrom": 5.5, "bonds": "O at 1.65, N at 1.73, N at 1.74 Å"}], "other_minima": [{"uncorrected_energy_over_this_in_hse06_ev": 1.43, "unpaired_electrons": 2, "carriers": "on or beside the defect"}], "unpaired_electrons_tried_in_either_method": [0, 2], "starts": {"HSE06": 2, "r²SCAN": 17}, "largest_force_ev_per_angstrom": 0.032, "relaxed_positions_of_atoms_that_moved_over_0.15_angstrom": {"N3": [6.9, 5.41, 5.72], "N5": [6.69, -0.14, 4.79], "N8": [6.54, 7.78, 3.53], "N21": [6.26, 1.49, 6.65], "N29": [6.78, 2.79, 4.2], "N30": [7.69, 9.54, 8.17], "N44": [8.96, 3.28, 2.15], "O45": [6.39, 0.91, 10.82], "O55": [7.53, 1.1, 2.18], "O57": [8.95, 8.97, 3.99], "O58": [8.24, 3.44, 6.65], "O61": [7.22, 8.1, 5.76], "Si76": [8.98, 3.69, 0.47], "Si84": [6.16, 6.77, 4.9], "Si93": [7.39, 2.7, 2.57], "Si98": [7.33, 0.15, 0.89], "Si109": [7.4, 8.93, 4.36], "Ti110": [6.45, 9.82, 6.66]}}]}